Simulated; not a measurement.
{"formula": "Cu3Al", "space_group": "Pm-3m", "property": "phonon-limited electrical resistivity", "method": {"name": "Harmonic phonons and their coupling to the electrons by linear response in r²SCAN, without spin–orbit coupling, and then the Boltzmann equation, whose result our own script scales to the converged plasma energy", "program": "dft", "known_error": "In our tests it gave 0.35 to 1.6 times the measured resistivities of 37 compounds, and typically 0.85 times."}, "notes": ["The resistivity is the ordered model's. Scattering by disorder is left out, and can far outweigh the phonons', so the disordered alloy's may be many times higher.", "The mesh of phonons stands for a supercell 13 Å wide. The electrons' smearing of 0.4 eV, with which the phonons were calculated, can hide a weak charge-density wave.", "The wire is a square one along an edge of the cubic cell, whose walls scatter every electron diffusely. Wires in other directions may differ: in our two tests on cubic metals, they gave up to 7% more in NiAl, and about twice as much in ReO₃.", "In our tests on 20 superconductors, λ in r²SCAN was typically 1.5 times the value inferred from experiment."], "caution": "Some of these results are doubtful; see the notes after them.", "structure": {"cell": {"a": 3.642}, "sites": [["Cu", "3c", 0, 0.5, 0.5], ["Al", "1a", 0, 0, 0]], "relaxed_in": "r²SCAN", "starting_structure": "an ordered model of a disordered alloy, made by putting other elements into a structure from the Materials Project or the Crystallography Open Database and relaxing it with the learned potential PET-OMat"}, "values": {"resistivity_300K_microohm_cm": 4.0, "resistivity_rise_300K_percent_per_K": 0.37, "resistivity_77K_microohm_cm": 0.61, "resistivity_of_8nm_wire_along_best_of_three_axes_300K_microohm_cm": 13, "current_weighted_mean_free_path_300K_nm": 19, "drude_lifetime_300K_fs": 15, "electronic_thermal_conductivity_by_wiedemann_franz_300K_W_per_m_K": 180, "plasma_energy_eV": 9.0, "root_mean_square_fermi_speed_1e6_m_per_s": 1.15, "states_of_both_spins_at_fermi_level_per_eV_per_atom": 0.28, "electron_phonon_coupling_lambda": 0.28, "transport_electron_phonon_coupling": 0.3, "phonon_energy_below_which_half_of_the_transport_coupling_lies_meV": 17, "phonon_energy_below_which_half_of_the_resistivity_at_77K_lies_meV": 15}, "ground_state": {"method": "r²SCAN", "program": "dft", "energy_above_hull_meV_per_atom": 11, "magnetic_order": "none"}, "notes_on_the_results": {"notes": ["In μΩ cm, the resistivity is 1207 times the transport coupling, λ_tr, over the square of the plasma energy in eV, times 0.95 for how fully 300 K excites the phonons, and times 0.95 for the rest: the current favours the states that scatter least, and the bands change within kT of the Fermi level. The rise with temperature and the value at 77 K are by Ziman's formula, which at 77 K lay 10 to 80% above the full Boltzmann equation in our tests.", "The mean free path isn't scaled to the converged plasma energy, and its convergence with the mesh for the Fermi surface wasn't checked. With an eighth of the points on the mesh for the Fermi surface, the resistivity comes out within 1%, and the wire's differs by 3%. The full mesh's density of states is within 3% of the converged one. The phonons' own mesh wasn't refined.", "The remaining notes are on the crystal's structure and ground state.", "The crystal lies 11 meV per atom above another structure of this formula, one from the Materials Project in space group Pmmn."]}, "run_times": {"this_property": ["r²SCAN single point (4 atoms, 256 k-points): 4 s on 4 vCPUs (AMD EPYC).", "r²SCAN relaxation, 2 runs (4 atoms): 4 s (686 k-points, 3 steps) and 10 s (4,394 k-points, 5 steps) on 4 vCPUs (AMD EPYC).", "r²SCAN DFPT electron–phonon coupling with its ground state, Boltzmann resistivity and Eliashberg equations (4 atoms, 864 k-points, 32-point q-mesh, 16,384-point fine k- and q-mesh): 17 min on 16 vCPUs (AMD EPYC).", "Together these used 4.6 vCPU-hours."]}}